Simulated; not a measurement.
{"formula": "MnCo2Al3", "space_group": "P4/mmm", "property": "phonon-limited electrical resistivity", "method": {"name": "Harmonic phonons and their coupling to each spin's electrons by linear response in PBEsol, without spin–orbit coupling, and then the Boltzmann equation with the spins held in the ground state's order, whose result our own script scales to the converged plasma energies", "program": "dft", "known_error": "It leaves out magnons and disorder of the spins, and in our tests it gave 0.24 to 0.79 times the measured resistivities of seven magnets that are ordered at 300 K, and Fe's current a polarisation of 21%, against 77% measured in a film (arXiv:2412.20531)."}, "notes": ["The mesh of phonons stands for a supercell 11 Å wide.", "The resistivity that is given without an axis is the inverse of the conductivity's mean over directions, any mean free path is a mean too, and each plasma energy a root mean square.", "Magnons and disorder of the spins are left out. They add to the resistivity and mix the two spins' currents, the more so the nearer the ordering temperature is, which isn't calculated here.", "A magnet's phonons are interpolated plainly, with no correction from the mesh for the Fermi surface, which can put λ a fifth or more off.", "These numbers are for spins that are held in order, which can itself make directions differ. If the real crystal orders only below 300 K, or not at all, then at 300 K its current isn't polarised, and any disordered moments may scatter more than the phonons do.", "It's in PBEsol since we don't run r²SCAN's linear response on magnets.", "The remaining notes are on the crystal's structure and ground state.", "r²SCAN puts the magnetic metals Cr, Fe and Co too low in energy beside many of their compounds, so one that has been made can seem unstable, most of all where that element is among its competing phases.", "r²SCAN can give a metal moments that are too large, or that the real one lacks, and can choose the wrong order."], "caution": "Some of these results are doubtful; see the notes after them.", "values": {"resistivity_300K_microohm_cm": 15, "resistivity_by_axis_300K_microohm_cm": {"a": 14, "c": 18}, "current_weighted_mean_free_path_300K_nm": 18, "size_of_the_currents_spin_polarisation_percent": 0, "carriers_by_spin": {"each": {"plasma_energy_eV": 2.4, "states_at_fermi_level_per_eV_per_atom": 0.22, "electron_phonon_coupling_lambda": 0.2, "transport_electron_phonon_coupling": 0.21}}}, "structure": {"cell": {"a": 2.865, "c": 8.795}, "sites": [["Mn", "1a", 0, 0, 0], ["Co", "2g", 0, 0, 0.3399], ["Al", "1d", 0.5, 0.5, 0.5], ["Al", "2h", 0.5, 0.5, 0.1857]], "relaxed_in": "r²SCAN", "starting_structure": "a calculated one from the Alexandria database"}, "ground_state": {"method": "r²SCAN", "program": "dft", "energy_above_hull_meV_per_atom": 15, "magnetic_order": "antiferromagnetic"}, "notes_on_the_results": {"notes": ["The values aren't for the structure given, but for the one to which it relaxes again in PBEsol, where its volume is 3.2% smaller. The moments within its atoms' spheres are 49% below the ground state's.", "The two spins conduct alike along every direction, so the current isn't polarised.", "Any mean free path isn't scaled to the converged plasma energies, and its convergence wasn't checked. With an eighth of the points on the mesh for the Fermi surface, the resistivity differs by up to 3%. For a spin that carries much of the current, the density of states on the mesh for the Fermi surface is 3% below the converged one, so λ is probably about as much too low. The phonons' own mesh wasn't refined. At q = (0, 0, 0.25), q = (0.5, 0, 0.25) and q = (0.5, 0.5, 0.25) in the reciprocal axes of the cell that is given, where a distortion would double the magnetic cell, the phonons are merely interpolated, so an instability there could be missed."]}, "run_times": {"this_property": ["PBEsol single point, 2 runs (12 atoms, spin-polarised): 6 s (64 k-points) and 14 s (676 k-points) on 4 vCPUs (AMD EPYC).", "PBEsol relaxation (12 atoms, 324 k-points, spin-polarised, 6 steps): 10 s on 16 vCPUs (AMD EPYC).", "PBEsol DFPT electron–phonon coupling with its ground state and Boltzmann resistivity (12 atoms, 432 k-points, 16-point q-mesh, 8,192-point fine k- and q-mesh, spin-polarised): 42 min on 60 vCPUs (Intel Xeon).", "Together these used 42 vCPU-hours."]}}